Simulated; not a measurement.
{"formula": "RbSbS3", "space_group": "P2_1", "property": "spin–orbit splittings at the band edges", "method": {"name": "r²SCAN with spin–orbit coupling", "program": "dft", "known_error": "In our tests on 11 semiconductors with no atom heavier than tellurium, r²SCAN's split-off energies were typically 5% under the measured ones (in Carrier and Wei, arXiv:cond-mat/0403409), while its gaps are usually too narrow, and its spin splittings have had only one test against measurement (Sakano et al., arXiv:1205.3005)."}, "notes": ["The bands, and so the gap, were made self-consistent with spin–orbit coupling, with no atom moved.", "Coordinates of k are in the reciprocal axes of the conventional cell.", "The remaining notes are on the crystal's structure and ground state.", "The gap in r²SCAN+rVV10 is typically 20 to 30% too narrow, by our tests."], "structure": {"cell": {"a": 4.766, "b": 7.685, "c": 8.094, "beta": 98.46}, "sites": [["Rb", "2a", 0.0471, 0, 0.1868], ["Sb", "2a", 0.2724, 0.0265, 0.7506], ["S", "2a", 0.1064, 0.362, 0.4384], ["S", "2a", 0.4028, 0.558, 0.4694], ["S", "2a", 0.4917, 0.8069, 0.9207]], "relaxed_in": "r²SCAN+rVV10", "starting_structure": "a calculated one from the Alexandria database"}, "values": {"r²SCAN_gap_without_the_coupling_eV": 1.95, "r²SCAN_gap_with_the_coupling_eV": 1.9, "valence_top_at": "near k = (0.37, 0, 0.37)", "conduction_bottom_at": "near k = (0.47, 0, −0.04)", "valence_spin_splitting_meV": 55, "conduction_spin_splitting_meV": 39, "conduction_spin_splitting_coefficient_α_eV_Å": 0.37}, "ground_state": {"method": "r²SCAN+rVV10", "program": "dft", "energy_above_hull_meV_per_atom": 40, "magnetic_order": "none"}, "notes_on_the_results": {"notes": ["Without the coupling, neither edge is a threefold level that lies clear of the other bands, so no split-off energy is given.", "Spins at the valence edge: the band's two branches lie 55 meV apart, with their spins roughly along [1 0 0]. The edge is a valley away from the k-points at which time reversal makes them meet, so it has no linear coefficient. Of such points the band comes nearest to the edge at the zone-boundary point k = (0.5, 0, 0), 50 meV lower, near which its branches part by 2αk, with α of 0.10 eV Å along [2 0 3] and under 0.05 across it.", "Spins at the conduction edge: the band's two branches lie 39 meV apart. The edge lies 0.057 Å⁻¹ from the zone-boundary point k = (0.5, 0, 0), where time reversal makes them meet, and 10 meV lower than the band there. Near that point they part by 2αk, with a linear coefficient α of 0.37 eV Å roughly along [3 0 1], 0.11 along [0 1 0], and next to nothing at right angles to both. The spins keep mostly to one axis, roughly along [1 0 1]. Their component along it makes up 91% of their squared length, with each direction of k weighted by its splitting squared. Rashba's pattern makes up 26% of the spins' squared length, with the same weights."]}, "run_times": {"this_property": ["r²SCAN single point, 2 runs (10 atoms): 10 s (45 k-points) and 23 s (144 k-points) on 4 vCPUs (Intel Xeon).", "r²SCAN single point with band energies (10 atoms, 45 k-points, bands at 101 k-points): 9 s on 16 vCPUs (Intel Xeon).", "r²SCAN single point with band energies (10 atoms, 45 k-points, bands at 16 k-points): 19 s on 4 vCPUs (Intel Xeon).", "r²SCAN+SOC single point with band energies (10 atoms, 45 k-points, with a search for the band edges over many further k-points): 68 s on 16 vCPUs (Intel Xeon).", "Together these used 24 vCPU-minutes."]}}